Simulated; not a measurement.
{"formula": "SrPd2Sn2", "space_group": "P2_1/m", "property": "electric field gradients and quadrupole couplings", "method": {"name": "r²SCAN", "program": "our DFT code", "known_error": "In our tests on 74 crystals, 83 quadrupole couplings of various elements lay typically 10% from the measured ones, and within 25% four times in five, though small ones can be far off."}, "notes": ["The gradients are for atoms at rest. Vzz is the tensor's principal value of largest size. A coupling is the size of eQVzz/h, for the isotope's tabulated quadrupole moment Q (Stone, IAEA, INDC(NDS)-0833, 2021). A site's number counts its element's sites in the structure's order.", "Spin–orbit coupling is left out, which can move the gradients at and beside Sn. In our tests it moved some heavy elements' by next to nothing, and Bi's in Bi₂Se₃ by over half."], "caution": "Some of these results are doubtful; see the notes after them.", "values": {"sites": {"Sr": {"Vzz_1e21_V_per_m2": 1.22, "asymmetry": 0.31, "isotope": "87Sr", "quadrupole_coupling_size_MHz": 9.02, "highest_NQR_line_MHz": 1.49}, "Pd1": {"Vzz_1e21_V_per_m2": -1.57, "asymmetry": 0.19, "Vzz_axis": "towards a neighbouring Sn", "isotope": "105Pd", "quadrupole_coupling_size_MHz": 25.0, "highest_NQR_line_MHz": 7.45}, "Pd2": {"Vzz_1e21_V_per_m2": 4.25, "asymmetry": 0.2, "Vzz_axis": "along c", "isotope": "105Pd", "quadrupole_coupling_size_MHz": 67.8, "highest_NQR_line_MHz": 20.2}, "Sn1": {"Vzz_1e21_V_per_m2": -2.36, "asymmetry": 0.95}, "Sn2": {"Vzz_1e21_V_per_m2": -13.9, "asymmetry": 0.04}}}, "structure": {"cell": {"a": 4.663, "b": 4.642, "c": 10.766, "beta": 91.17}, "sites": [["Sr", "2e", 0.2419, 0.25, 0.2452], ["Pd", "2e", 0.2581, 0.25, 0.6314], ["Pd", "2e", 0.78, 0.25, 0.0003], ["Sn", "2e", 0.2721, 0.25, 0.8799], ["Sn", "2e", 0.7518, 0.25, 0.5002]], "relaxed_in": "r²SCAN", "starting_structure": "a calculated one, made by putting other elements into a structure from the Materials Project or the Crystallography Open Database and relaxing it with the learned potential PET-OMat"}, "ground_state": {"method": "r²SCAN", "program": "our DFT code", "energy_above_hull_meV_per_atom": 0, "magnetic_order": "none"}, "notes_on_the_results": {"notes": ["At Pd1, a coarser mesh of k-points changes the gradient by 13%.", "By Löwdin's projections, Pd1's d orbitals hold 9.36 electrons, and dxy + dx²−y² − (dxz + dyz)/2 − dz² is −0.04, with z along the axis of Vzz; Pd2's d orbitals hold 9.36 electrons, and dxy + dx²−y² − (dxz + dyz)/2 − dz² is −0.05, with z along the axis of Vzz. These counts move charge from anions to cations, so they compare only between sites with like neighbours, and to about 0.03 electron. A positive imbalance makes Vzz more positive, but uneven p orbitals, which aren't counted, often outweigh it.", "The gradient at Pd1 and Pd2 is what is left of large parts that cancel. In our repeats of gradients over 0.3 × 10²¹ V/m² that passed our other checks, our DFT code's and VASP's sizes differed by over a quarter at 3 of 36 sites of Pd and 12 of 55 of Pt.", "At Sr, Sn1 and Sn2, a coarser mesh of k-points may change the gradient by up to a quarter, or by 0.04 × 10²¹ V/m² where it is small.", "Where the asymmetry is near 1, Vzz's sign and axis say little."]}, "run_times": {"this_property": ["Our DFT code, r²SCAN single point with electric field gradients, 2 runs (10 atoms): 21 s (784 k-points) and 46 s (1,690 k-points) on 16 vCPUs (AMD EPYC).", "Our DFT code, r²SCAN single point (10 atoms, 384 k-points): 22 s on 16 vCPUs (AMD EPYC).", "Together these used 24 vCPU-minutes."]}}